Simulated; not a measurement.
{"material": "amorphous SiO₂/largely crystalline HfO₂ with an oxide layer of 75% W and 25% Lu", "family": "dipole layers between amorphous silica and largely crystalline hafnia", "design": {"dopant": "Lu", "codopant": "W", "share": 75}, "added_cations_1e14_per_cm2": {"Lu": 1.81, "W": 5.44}, "method": "Learned potentials made this structure. NEP89 quenched the two films, and PET-MAD relaxed them, and then, with every mass set to 25 u, melted the middle of the stack at 5000 K, held it at 3200 K for 4.5 ps, cooled it to 1400 K in 9 ps and then to 100 K, and relaxed it. r²SCAN at 500 eV (PAW, Γ point, dipole correction) then relaxed it for up to 12 steps, towards 0.12 eV/Å. Atoms tagged 0 stayed where the potentials put them, and those tagged 2 moved as one body. The undoped stacks' and crystalline oxides' values were calculated beforehand in the DFT code, with the same PAW files. A threshold shift is the vacuum step of a blank, which is the same stack with a layer of HfO₂, less this stack's.", "check_against_measurements": "This method missed its check: for six elements, differences between mean shifts were 0.32 V off, where 0.25 was allowed and predicting no change gives 0.44. That supports a large change's direction, and not its size. The other quantities are unchecked. No measured shift was compared for Lu. No measured shift was compared for W.", "limits": "There is no silicon channel, gate metal or fixed charge, and the layer was put at the interface by hand. The potentials have no explicit long-range electrostatics. PET-MAD's energies favour large dipoles more than r²SCAN's do, so it probably exaggerates differences between layers. The slab's free faces can set its gap. The melt's height is fixed by an assumed volume for each oxide, which the added thickness mostly repeats.", "note": "This is one small glass. Its step scatters from glass to glass by 0.6 to 1.2 V, depending on the layer, so only the mean of many is a prediction. A state's shares are as the DFT code divides it among the atoms, and another division would give other shares.", "zero_of_the_shifts": "The blank only adds HfO₂ to HfO₂, which should shift nothing, yet its vacuum step lies 0.26 ± 0.05 V from that of the stack with no layer, for an unknown cause. So the zero of these shifts is unsure by about that much, and those from the blank were mostly more negative than the measured ones. This layer's mean shift is negative from the blank and positive from the stack with no layer, so the calculation doesn't show which way it moves a threshold.", "threshold_shift_of_all_cells_V": {"mean": -0.038, "standard_error": 0.074, "cells": 126, "mean_from_the_stack_with_no_layer": 0.243}, "r2SCAN": {"vacuum_step_hafnia_less_silica_eV": 0.346, "slab_gap_eV": 2.574, "highest_filled_state_shares": {"Si": 0.0, "O": 0.95, "Hf": 0.05, "Lu": 0.0, "W": 0.0}, "lowest_empty_state_shares": {"Si": 0.02, "O": 0.43, "Hf": 0.01, "Lu": 0.0, "W": 0.54}, "threshold_shift_V": -2.187, "largest_force_left_eV_per_angstrom": 0.104, "dopants": {"Lu": {"effective_coordination_number": 5.17, "oxygen_bond_angstrom": 2.167, "share_of_its_oxygens_on_Si": 0.11, "share_of_its_oxygens_on_Hf": 0.56}, "W": {"effective_coordination_number": 4.27, "oxygen_bond_angstrom": 1.814, "share_of_its_oxygens_on_Si": 0.12, "share_of_its_oxygens_on_Hf": 0.52}}, "Si_O_Si_bridges": 46, "oxygens_on_one_Si": 4, "O_O_bonds": 0}, "structure_from_the_learned_potentials": {"cell_angstrom": [10.5, 10.5, 30.0], "elements": "Si O O O O Si Si O O O Si O Si O O Si Si O Si Si O O O O O O O Si O O Si O O O O O O O Si O Si Si O O Si O Si O O O O Si O O O O Si O O O Si O O Si O O Si O O Si Si Si O O O O Hf O O Hf Hf O O O O O Hf O O O O O Hf O O O Hf O O O O O O Hf O O Hf Hf Hf O O O O O Hf O O Hf Hf Hf O O Hf O O Hf O O O O Hf Hf O O Hf O Hf O Hf Hf O Hf Hf O O O O O Lu W O O O O O W O Lu W O W O O W O O O O O O W O O", "tags": "11111010010010001101010101001101001111001001101010010010000111100101101111211121121112111212112221221111212212122111111222222121212211222212222211111111111111111111111111111", "positions_angstrom": [[8.649, 2.438, 12.575], [7.004, 7.619, 12.652], [2.306, 8.329, 11.095], [8.986, 9.267, 12.793], [9.357, 6.643, 12.852], [1.683, 9.349, 5.782], [9.256, 6.654, 9.53], [3.358, 4.165, 8.378], [4.925, 0.256, 5.539], [8.668, 7.784, 10.551], [9.61, 0.079, 5.966], [5.833, 0.377, 8.006], [3.371, 1.949, 11.324], [0.012, 7.313, 8.658], [5.95, 8.423, 5.21], [5.747, 9.278, 8.276], [7.863, 1.588, 9.758], [1.932, 5.004, 15.005], [7.364, 8.308, 6.054], [6.463, 10.39, 10.679], [2.105, 6.207, 7.625], [2.334, 3.121, 11.72], [8.967, 1.576, 5.788], [9.575, 1.3, 13.264], [4.511, 8.769, 7.331], [5.619, 9.226, 9.878], [7.072, 8.589, 7.637], [4.584, 9.181, 5.737], [7.996, 10.452, 10.026], [3.03, 0.392, 11.591], [1.116, 0.447, 8.087], [4.51, 2.27, 12.478], [8.209, 4.13, 6.478], [3.106, 8.949, 5.059], [0.69, 4.867, 12.532], [3.035, 5.815, 12.104], [6.294, 1.517, 10.371], [6.174, 10.05, 12.229], [8.014, 2.541, 6.71], [8.266, 6.064, 8.379], [8.517, 7.851, 12.18], [0.682, 6.831, 7.254], [0.907, 7.991, 6.175], [0.584, 10.236, 11.815], [5.781, 8.621, 12.994], [1.533, 2.036, 8.072], [10.194, 10.296, 13.117], [8.243, 2.182, 8.282], [1.607, 5.02, 10.06], [2.145, 10.183, 7.094], [6.48, 2.259, 6.302], [1.893, 9.886, 10.988], [10.131, 0.107, 7.524], [10.202, 5.732, 6.598], [6.021, 4.653, 12.36], [7.892, 6.78, 5.885], [8.597, 5.654, 6.829], [3.987, 2.076, 7.112], [8.492, 9.428, 5.646], [9.491, 5.39, 10.557], [1.967, 4.692, 11.618], [3.688, 6.551, 9.758], [8.696, 2.322, 10.951], [5.31, 1.259, 6.743], [0.48, 10.253, 5.088], [3.626, 2.026, 9.74], [3.064, 2.584, 8.31], [1.448, 10.313, 9.511], [4.535, 7.907, 12.238], [2.675, 5.5, 8.945], [3.454, 7.172, 11.28], [9.687, 5.222, 12.167], [8.921, 10.306, 19.504], [0.696, 5.563, 17.448], [1.877, 9.318, 23.128], [10.328, 2.702, 20.66], [7.067, 9.423, 19.415], [5.338, 0.241, 19.294], [8.876, 9.318, 23.126], [3.634, 9.402, 19.682], [1.835, 6.95, 20.867], [3.628, 8.992, 24.94], [3.797, 9.852, 17.483], [1.982, 5.514, 19.549], [0.248, 0.223, 21.285], [1.873, 1.346, 22.926], [0.308, 4.289, 19.41], [0.035, 5.44, 21.215], [3.774, 5.406, 21.305], [5.376, 4.067, 23.126], [7.051, 2.688, 20.999], [8.877, 4.07, 23.129], [5.422, 6.705, 20.75], [3.254, 4.538, 17.402], [3.626, 1.299, 24.88], [0.126, 6.551, 24.891], [3.628, 10.431, 23.41], [7.108, 5.535, 21.286], [7.127, 6.55, 24.886], [1.878, 4.07, 23.124], [1.944, 8.275, 19.274], [7.027, 0.14, 21.224], [3.627, 0.181, 21.297], [5.409, 1.632, 20.842], [0.129, 3.74, 24.939], [7.104, 7.997, 20.88], [5.376, 7.846, 24.516], [0.126, 10.433, 23.41], [5.204, 5.009, 17.07], [7.125, 3.74, 24.941], [10.072, 3.148, 17.845], [0.126, 8.994, 24.939], [8.874, 1.346, 22.929], [3.682, 2.733, 21.108], [3.552, 4.176, 19.653], [1.988, 0.3, 19.368], [1.9, 3.034, 19.338], [8.654, 1.534, 20.769], [8.735, 6.676, 20.779], [8.876, 7.846, 24.517], [8.878, 6.598, 22.932], [3.628, 6.55, 24.888], [5.376, 2.595, 24.516], [5.374, 1.345, 22.93], [0.126, 1.3, 24.882], [1.841, 1.65, 20.833], [7.125, 8.991, 24.94], [3.69, 7.921, 21.082], [5.374, 6.593, 22.932], [8.495, 7.728, 18.807], [8.877, 2.595, 24.515], [1.876, 7.847, 24.52], [5.275, 8.14, 19.053], [5.162, 5.41, 19.058], [0.127, 5.185, 23.417], [5.378, 9.317, 23.124], [3.628, 5.184, 23.415], [7.127, 1.299, 24.887], [0.314, 9.571, 19.598], [7.127, 5.182, 23.414], [1.875, 6.598, 22.935], [1.877, 2.595, 24.512], [7.128, 10.433, 23.413], [3.626, 3.741, 24.94], [8.378, 1.784, 15.949], [6.67, 3.7, 17.229], [1.5, 7.651, 15.933], [0.693, 9.856, 14.354], [7.162, 0.05, 15.514], [0.095, 8.912, 15.893], [6.743, 6.558, 16.999], [5.448, 1.276, 16.126], [0.301, 9.75, 17.402], [2.852, 1.811, 16.728], [4.65, 2.554, 18.706], [4.258, 1.195, 17.447], [4.02, 6.63, 16.355], [5.187, 8.358, 16.785], [8.363, 2.909, 17.31], [7.945, 1.939, 18.735], [2.159, 5.845, 16.454], [9.516, 7.351, 16.314], [8.943, 5.365, 19.056], [8.525, 6.364, 17.442], [5.725, 8.989, 14.577], [8.711, 4.805, 16.552], [7.185, 2.223, 13.357], [6.874, 9.567, 17.301], [5.22, 4.058, 14.936], [8.88, 4.002, 12.861], [5.686, 3.349, 13.381], [8.965, 9.497, 15.376], [10.47, 7.968, 20.815]]}, "structure_after_r2SCAN": {"cell_angstrom": [10.5, 10.5, 30.0], "elements": "Si O O O O Si Si O O O Si O Si O O Si Si O Si Si O O O O O O O Si O O Si O O O O O O O Si O Si Si O O Si O Si O O O O Si O O O O Si O O O Si O O Si O O Si O O Si Si Si O O O O Hf O O Hf Hf O O O O O Hf O O O O O Hf O O O Hf O O O O O O Hf O O Hf Hf Hf O O O O O Hf O O Hf Hf Hf O O Hf O O Hf O O O O Hf Hf O O Hf O Hf O Hf Hf O Hf Hf O O O O O Lu W O O O O O W O Lu W O W O O W O O O O O O W O O", "tags": "11111010010010001101010101001101001111001001101010010010000111100101101111211121121112111212112221221111212212122111111222222121212211222212222211111111111111111111111111111", "positions_angstrom": [[8.677, 2.512, 12.519], [6.919, 7.622, 12.486], [2.189, 8.24, 11.027], [8.776, 9.432, 12.625], [9.314, 6.776, 12.821], [1.683, 9.349, 5.782], [9.238, 6.692, 9.517], [3.358, 4.165, 8.378], [4.925, 0.256, 5.539], [8.648, 7.85, 10.484], [9.61, 0.079, 5.966], [5.833, 0.377, 8.006], [3.242, 1.894, 11.298], [0.012, 7.313, 8.658], [5.95, 8.423, 5.21], [5.747, 9.278, 8.276], [7.856, 1.613, 9.767], [1.681, 4.372, 14.723], [7.364, 8.308, 6.054], [6.426, 10.429, 10.695], [2.105, 6.207, 7.625], [2.182, 3.062, 11.667], [8.967, 1.576, 5.788], [9.629, 1.386, 13.179], [4.511, 8.769, 7.331], [5.613, 9.252, 9.872], [7.072, 8.589, 7.637], [4.584, 9.181, 5.737], [7.966, 10.483, 10.046], [2.945, 0.329, 11.549], [1.116, 0.447, 8.087], [4.42, 2.214, 12.38], [8.209, 4.13, 6.478], [3.106, 8.949, 5.059], [0.666, 5.018, 12.48], [3.046, 5.732, 12.03], [6.283, 1.562, 10.368], [6.051, 10.053, 12.224], [8.014, 2.541, 6.71], [8.266, 6.064, 8.379], [8.437, 7.943, 12.103], [0.682, 6.831, 7.254], [0.907, 7.991, 6.175], [0.543, 10.12, 11.865], [5.664, 8.56, 12.875], [1.533, 2.036, 8.072], [10.059, 10.315, 13.087], [8.243, 2.182, 8.282], [1.578, 5.011, 10.022], [2.145, 10.183, 7.094], [6.48, 2.259, 6.302], [1.807, 9.81, 10.978], [10.131, 0.107, 7.524], [10.202, 5.732, 6.598], [5.924, 4.638, 12.119], [7.892, 6.78, 5.885], [8.597, 5.654, 6.829], [3.987, 2.076, 7.112], [8.492, 9.428, 5.646], [9.457, 5.453, 10.556], [1.909, 4.659, 11.586], [3.687, 6.546, 9.706], [8.727, 2.391, 10.891], [5.31, 1.259, 6.743], [0.48, 10.253, 5.088], [3.585, 1.995, 9.731], [3.064, 2.584, 8.31], [1.37, 10.291, 9.512], [4.445, 7.893, 12.086], [2.675, 5.5, 8.945], [3.371, 7.116, 11.215], [9.65, 5.332, 12.165], [8.406, 9.769, 19.301], [0.348, 4.942, 17.107], [1.353, 8.806, 22.902], [9.841, 2.175, 20.407], [6.557, 8.888, 19.279], [4.828, -0.261, 19.078], [8.351, 8.806, 22.901], [3.105, 8.893, 19.453], [1.336, 6.418, 20.639], [3.103, 8.48, 24.715], [3.35, 9.373, 17.25], [1.494, 5.009, 19.282], [-0.264, -0.289, 21.062], [1.348, 0.833, 22.701], [-0.148, 3.759, 19.187], [-0.458, 4.914, 20.986], [3.232, 4.918, 21.076], [4.852, 3.554, 22.901], [6.557, 2.17, 20.754], [8.353, 3.558, 22.904], [4.911, 6.212, 20.555], [2.88, 4.024, 17.158], [3.102, 0.787, 24.655], [-0.399, 6.039, 24.666], [3.104, 9.919, 23.184], [6.593, 5.007, 21.053], [6.602, 6.038, 24.66], [1.353, 3.558, 22.899], [1.433, 7.754, 19.057], [6.51, -0.359, 21.006], [3.099, -0.319, 21.059], [4.902, 1.139, 20.632], [-0.395, 3.228, 24.714], [6.581, 7.481, 20.746], [4.852, 7.334, 24.291], [-0.399, 9.921, 23.185], [4.813, 4.557, 16.912], [6.601, 3.228, 24.716], [9.648, 2.655, 17.598], [-0.399, 8.482, 24.714], [8.35, 0.834, 22.704], [3.174, 2.243, 20.901], [3.069, 3.671, 19.436], [1.462, -0.222, 19.135], [1.438, 2.512, 19.103], [8.155, 1.018, 20.548], [8.224, 6.126, 20.585], [8.351, 7.334, 24.292], [8.353, 6.085, 22.707], [3.103, 6.038, 24.663], [4.851, 2.082, 24.29], [4.85, 0.833, 22.704], [-0.398, 0.788, 24.657], [1.35, 1.126, 20.606], [6.6, 8.479, 24.715], [3.173, 7.431, 20.86], [4.85, 6.081, 22.707], [7.903, 7.154, 18.671], [8.352, 2.083, 24.29], [1.351, 7.335, 24.295], [4.776, 7.631, 18.846], [4.705, 4.912, 18.879], [-0.398, 4.673, 23.192], [4.853, 8.804, 22.899], [3.103, 4.672, 23.19], [6.603, 0.787, 24.662], [-0.206, 9.041, 19.404], [6.603, 4.67, 23.189], [1.351, 6.085, 22.71], [1.352, 2.083, 24.287], [6.603, 9.921, 23.188], [3.102, 3.229, 24.715], [8.042, 1.336, 15.687], [6.245, 3.223, 17.055], [1.048, 7.116, 15.556], [0.302, 9.699, 14.401], [6.892, -0.456, 15.504], [-0.304, 8.391, 15.664], [6.274, 6.11, 16.723], [5.142, 0.795, 16.0], [-0.214, 9.181, 17.205], [2.522, 1.343, 16.487], [4.222, 2.065, 18.534], [3.888, 0.704, 17.261], [3.58, 6.168, 16.155], [4.752, 7.887, 16.602], [7.946, 2.438, 17.079], [7.535, 1.439, 18.486], [1.789, 5.278, 16.154], [9.178, 6.825, 16.325], [8.503, 4.831, 18.821], [8.034, 5.859, 17.261], [5.45, 8.72, 14.456], [8.266, 4.329, 16.317], [7.177, 2.273, 13.169], [6.476, 9.021, 17.188], [5.119, 3.949, 14.704], [8.878, 4.079, 12.83], [5.648, 3.322, 13.152], [8.534, 8.742, 15.054], [9.956, 7.436, 20.59]]}, "run_times": ["melt and quench of 2 cells with the learned potential PET-MAD, 64 runs (173 atoms): 2,756 to 6,761 s each on 4 vCPUs (AMD EPYC, Intel Xeon).", "r²SCAN relaxation, 127 runs (173 atoms): 136 to 1,190 s each on 16 vCPUs (AMD EPYC, Intel Xeon).", "HSE06 single point, 4 runs (173 atoms): 491 to 932 s each on 16 vCPUs (AMD EPYC, Intel Xeon)."]}